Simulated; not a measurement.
{"formula": "InCl5", "space_group": "P2/m", "property": "refractive index and optical absorption", "method": {"name": "r²SCAN+rVV10 by independent particles, moved to HSE06's gap, without excitons, local fields, phonons or spin–orbit coupling", "program": "dft", "known_error": "In our tests on 54 crystals with direct gaps over 1.2 eV, it missed the refractive index measured below the gap by 3% on average, while Abbe numbers were about a quarter too high, and absorption near the edge was often only half the measured."}, "notes": ["Local fields would lower the index and the absorption most for light polarised perpendicular to its layers. In our tests on four layered semiconductors, that index less the one within the layers was 0.2 to 0.6 too high, so a large birefringence may be half the real one, and a small one many times too small or of the wrong sign.", "The onsets share the error of HSE06's gap. In our tests on 31 oxides and halides of Zn, Cd, Ga, In, Ge, Sn or Sb, HSE06's gap was nearly always narrower than the measured one, by 0.55 eV on average.", "Coordinates of k are in the reciprocal axes of the conventional cell.", "The remaining notes are on the crystal's structure and ground state.", "The gap of a halide in r²SCAN+rVV10 is typically 25 to 35% too narrow, by our tests."], "structure": {"cell": {"a": 3.684, "b": 5.137, "c": 8.706, "beta": 93.8}, "sites": [["In", "1a", 0, 0, 0], ["Cl", "1b", 0, 0.5, 0], ["Cl", "2m", 0.4707, 0, 0.8025], ["Cl", "2n", 0.0726, 0.5, 0.3916]], "relaxed_in": "r²SCAN+rVV10", "starting_structure": "a calculated one from the Alexandria database"}, "values": {"refractive_index_at_long_wavelengths": 1.81, "electronic_permittivity": 3.27, "refractive_index_at_589_nm": 1.85, "refractive_index_at_589_nm_by_polarisation": {"at 18° from a": 1.79, "along b": 1.79, "at 14° from c": 1.96}, "birefringence_at_long_wavelengths": 0.159, "birefringence_at_589_nm": 0.171, "abbe_number": 25, "onset_of_direct_absorption_at_1_per_μm_eV": 3.25, "onset_above_band_gap_eV": 0.09, "onset_of_direct_absorption_at_10_per_μm_eV": 5.04, "direct_absorption_at_589_nm_per_μm": 0, "efficiency_of_an_ideal_solar_cell_0.5_μm_thick_by_direct_absorption_percent": 2.2}, "ground_state": {"method": "r²SCAN+rVV10", "program": "dft", "energy_above_hull_meV_per_atom": 74, "magnetic_order": "none"}, "notes_on_the_results": {"notes": ["Every transition is moved up by 0.89 eV, which makes the least direct gap 3.19 eV, as in HSE06. The band gap in HSE06 is 3.16 eV, and without phonons nothing is absorbed between the two.", "The transition across r²SCAN+rVV10's least direct gap, at the zone-boundary point k = (0, 0, 0.5), is weak: its Kane energy 2|p|²/m is 0.10 eV, as a mean over polarisations. The first transition at that point whose mean Kane energy is 1 eV or more lies 2.32 eV higher.", "Some polarisation reaches 1 per μm at 3.23 eV, and at 3.70 eV all of them do, a spread of 0.47 eV. The first polarisation lies along b and the last at 12° from a, 90° apart.", "Up to 10 eV, the mean ε₂, smoothed by 0.1 eV, has peaks of 2.0 at 5.4 eV, 2.5 at 7.5 eV and 7.2 at 9.3 eV.", "Sunlight (AM1.5G) offers 1.2 mA/cm² above the band gap of 3.16 eV, of which a film 500 nm thick on a mirror, with no reflection at its front, absorbs 0.8. With only the radiative loss of a perfect absorber with that gap, a film's efficiency would be 2.2%.", "The remaining notes are on the crystal's structure and ground state.", "The crystal's relaxation began in space group Pm with 6 atoms in the primitive cell, and ended within 0.03 Å of the higher symmetry of space group P2/m."]}, "run_times": {"this_property": ["HSE06 single point with band energies (6 atoms, 64 k-points, bands at 1 k-point): 13 s on 16 vCPUs (Intel Xeon).", "r²SCAN+rVV10 single point with independent-particle optics (6 atoms, 96 k-points, 54 bands, k·p interpolation between the k-points): 38 s on 4 vCPUs (Intel Xeon).", "r²SCAN+rVV10 single point with independent-particle optics (6 atoms, 96 k-points, 1 k-point for the optics, 12 empty bands): 27 s on 4 vCPUs (Intel Xeon).", "Together these used 7.8 vCPU-minutes."]}}